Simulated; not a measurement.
{"formula": "Y4MgRuZn2", "space_group": "R-3m", "property": "Mössbauer parameters", "of": {"nucleus": "99Ru"}, "method": {"name": "r²SCAN", "program": "dft", "known_error": "In our tests its isomer shifts missed 11 measured ones by 0.06 mm/s on average, of a range of 1.9."}, "notes": ["The parameters are for atoms at rest. Velocities are for the γ ray of 89.4 keV. The coupling is eQVzz, for the excited level's tabulated quadrupole moment Q of +231 mb (Stone, IAEA, INDC(NDS)-0833, 2021).", "The isomer shift is against Ru metal, from the density at the nucleus by a straight line that is fitted to the measured shifts of 11 sites. Four of those are complex ions, which we calculated in salts of our own choice. We haven't compared this nucleus's calculated couplings with measured ones."], "values": {"sites": {"Ru": {"isomer_shift_mm_per_s": 0.16, "quadrupole_coupling_mm_per_s": 0.41, "Vzz_1e21_V_per_m2": 5.24, "asymmetry": 0, "Vzz_axis": "along c (towards a neighbouring Y)"}}}, "structure": {"cell": {"a": 5.055, "c": 24.741}, "sites": [["Y", "6c", 0, 0, 0.1329], ["Y", "6c", 0, 0, 0.3859], ["Mg", "3a", 0, 0, 0], ["Ru", "3b", 0, 0, 0.5], ["Zn", "6c", 0, 0, 0.2593]], "relaxed_in": "r²SCAN", "starting_structure": "a calculated one from the Alexandria database"}, "ground_state": {"method": "r²SCAN", "program": "dft", "energy_above_hull_meV_per_atom": 22, "magnetic_order": "none"}, "notes_on_the_results": {"notes": ["By Löwdin's projections, Ru's d orbitals hold 7.61 electrons, and dxy + dx²−y² − (dxz + dyz)/2 − dz² is +0.07, with z along the axis of Vzz. These counts move charge from anions to cations, so they compare only between sites with like neighbours, and to about 0.03 electron. A positive imbalance makes Vzz more positive, but uneven p orbitals, which aren't counted, often outweigh it."]}, "run_times": {"this_property": ["r²SCAN single point with electric field gradients, 2 runs (8 atoms): 8 s (1,323 k-points) and 15 s (2,048 k-points) on 16 vCPUs (AMD EPYC).", "r²SCAN single point (8 atoms, 500 k-points): 19 s on 4 vCPUs (AMD EPYC).", "Together these used 7.4 vCPU-minutes."]}}